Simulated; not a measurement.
{"formula": "Ba4MnSb3O12", "space_group": "Im-3m", "property": "Bader charges", "method": {"name": "r²SCAN+U (U = 1.7 eV on Mn), with Bader's analysis of the density", "program": "our DFT code", "known_error": "In our tests on over 100 crystals, our DFT code's and VASP's mean charges of an element differed by 0.01 e in the median, and by about 0.3 e at most, in perchlorates, where our DFT code's match a calculation with all the electrons."}, "notes": ["A Bader charge is not an oxidation state: in a salt it's usually smaller, and in an alloy it also counts how the atoms share the space.", "Our own script averages the atoms' charges, and gives any maximum of the density on a bond between two like atoms of a non-metal or metalloid to those atoms.", "Electrons between the atoms, as in an electride, count as an atom's unless the density has a maximum there.", "The values leave out spin–orbit coupling.", "The remaining notes are on the crystal's structure and ground state.", "A non-collinear magnetic order, of which none was calculated, may be lower.", "r²SCAN+U can choose the wrong magnetic order, or give one to a crystal that really has none."], "caution": "The crystal's structure or ground state is in some doubt; see the notes after the results.", "values": {"mean_charges_e": {"Ba": 1.6, "Mn": 1.59, "Sb": 2.79, "O": -1.36}, "mean_basin_volumes_Å3": {"Ba": 22.0, "Mn": 9.5, "Sb": 9.8, "O": 13.3}}, "structure": {"cell": {"a": 8.305}, "sites": [["Ba", "8c", 0.25, 0.25, 0.25], ["Mn", "2a", 0, 0, 0], ["Sb", "6b", 0, 0.5, 0.5], ["O", "12d", 0.25, 0, 0.5], ["O", "12e", 0.2617, 0, 0]], "relaxed_in": "r²SCAN+U (U = 1.7 eV on Mn)", "starting_structure": "a calculated one from the Alexandria database"}, "ground_state": {"method": "r²SCAN+U", "program": "our DFT code", "energy_above_hull_meV_per_atom": 25, "magnetic_order": "antiferromagnetic"}, "notes_on_the_results": {"notes": ["The remaining notes are on the crystal's structure and ground state.", "The crystal comes out as a metal with its U, which suits insulators: a U favours moments, and an order of charges or orbitals that would open a gap can be missed."]}, "run_times": {"this_property": ["Our DFT code, r²SCAN+U single point with Bader charges (40 atoms, 256 k-points, spin-polarised): 2.5 min on 16 vCPUs (AMD EPYC)."]}}